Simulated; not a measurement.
{"formula": "C16H32CuN14O6", "space_group": "P-1", "property": "effective masses", "method": {"name": "r²SCAN+rVV10 without spin–orbit coupling or phonons, as the bare bands' conductivity masses, averaged over each edge's carriers at 300 K", "program": "The DFT code and BoltzTraP2 26.3.1"}, "notes": ["A carrier's mass is the harmonic mean over directions.", "The distance to the next band is the least at one k-point, among the states within 0.1 eV of the edge.", "A density-of-states mass is that of one band with both spins which would hold as many carriers.", "The moments are held in their order, which a real crystal may have lost at 300 K. Another order, even of nearly the same energy, can halve or double a heavy mass.", "Values are capped at 50 mₑ. A heavier mass is only rough, and the interpolation's noise can make it far too light.", "Coordinates of k are in the reciprocal axes of the conventional cell.", "The remaining notes are on the crystal's structure and ground state.", "Without a U, the gap in r²SCAN+rVV10 of a compound with moments on an open d shell can be several times too narrow.", "r²SCAN+rVV10 can choose the wrong magnetic order, or give one to a crystal that really has none."], "caution": "Some of these results are doubtful; see the notes after them.", "structure": {"cell": {"a": 7.432, "b": 8.127, "c": 10.777, "alpha": 109.11, "beta": 97.02, "gamma": 97.59}, "sites": [["Cu", "1a", 0, 0, 0], ["C", "2i", 0.1221, 0.664, 0.3702], ["C", "2i", 0.1247, 0.8544, 0.6026], ["C", "2i", 0.1686, 0.7015, 0.9775], ["C", "2i", 0.1835, 0.0302, 0.6958], ["C", "2i", 0.265, 0.9719, 0.4419], ["C", "2i", 0.2756, 0.1647, 0.6617], ["C", "2i", 0.3252, 0.859, 0.021], ["C", "2i", 0.3933, 0.2846, 0.4973], ["O", "2i", 0.0436, 0.7266, 0.6236], ["O", "2i", 0.304, 0.9396, 0.33], ["O", "2i", 0.3883, 0.3976, 0.1402], ["N", "2i", 0.0141, 0.7446, 0.9015], ["N", "2i", 0.1719, 0.8374, 0.4769], ["N", "2i", 0.1709, 0.1001, 0.8266], ["N", "2i", 0.2543, 0.0175, 0.094], ["N", "2i", 0.2519, 0.267, 0.8674], ["N", "2i", 0.3113, 0.1394, 0.5359], ["N", "2i", 0.3185, 0.3121, 0.7687], ["H", "2i", 0.033, 0.674, 0.2858], ["H", "2i", 0.039, 0.7369, 0.8085], ["H", "2i", 0.0508, 0.5718, 0.4093], ["H", "2i", 0.1072, 0.3394, 0.1123], ["H", "2i", 0.1232, 0.6819, 0.0652], ["H", "2i", 0.2125, 0.5811, 0.919], ["H", "2i", 0.2453, 0.6194, 0.3359], ["H", "2i", 0.251, 0.0184, 0.1888], ["H", "2i", 0.2903, 0.3131, 0.4297], ["H", "2i", 0.3366, 0.133, 0.1025], ["H", "2i", 0.3533, 0.3732, 0.044], ["H", "2i", 0.3693, 0.8774, 0.9326], ["H", "2i", 0.4428, 0.8379, 0.0817], ["H", "2i", 0.4401, 0.4002, 0.5875], ["H", "2i", 0.494, 0.4964, 0.1725], ["H", "2i", 0.5089, 0.2486, 0.4476]], "relaxed_in": "r²SCAN+rVV10", "starting_structure": "a measured one from the Crystallography Open Database"}, "values": {"electron_mass_mₑ": "over 50", "electron_masses_by_direction_mₑ": {"at 7° from a": "over 50", "at 12° from b": "over 50", "at 13° from the normal to the ab plane": "over 50"}, "electron_density_of_states_mass_mₑ": 13, "effective_density_of_conduction_states_at_300_K_per_cm3": 1.2e+21, "conduction_bottom_at": "zone-boundary point k = (0, 0, 0.5)", "distance_to_the_next_conduction_band_of_its_spin_eV": 0.69, "distance_to_the_conduction_bottom_of_the_other_spin_eV": 0.71, "hole_mass_mₑ": "over 50", "hole_masses_by_direction_mₑ": {"at 11° from c": "over 50", "at 14° from the normal to the bc plane": "over 50", "at 3° from the normal to the ac plane": "over 50"}, "hole_density_of_states_mass_mₑ": 14, "effective_density_of_valence_states_at_300_K_per_cm3": 1.3e+21, "valence_top_at": "zone-boundary point k = (0.5, −0.5, 0)", "distance_to_the_next_valence_band_of_its_spin_eV": 1.08, "distance_to_the_valence_top_of_the_other_spin_eV": 0.55}, "ground_state": {"method": "r²SCAN+rVV10", "program": "dft", "energy_above_hull_meV_per_atom": 162, "magnetic_order": "ferromagnetic", "kind_of_order_is_decided_in_this_method": false}, "notes_on_the_results": {"notes": ["Electrons, whose edge lies at the zone-boundary point k = (0, 0, 0.5): 320 mₑ at 7° from a, 670 at 12° from b and 1700 at 13° from the normal to the ab plane, with a harmonic mean of 580. Their density-of-states mass, that of one band with both spins which would hold as many carriers as all their valleys do, is 12.9 mₑ. At the edge's own wavevector, the next band of its spin lies 0.74 eV higher. Among the states within 0.1 eV of the edge, that vertical distance falls to about 0.69 eV. The other spin's edge lies about 0.71 eV higher.", "Holes, whose edge lies at the zone-boundary point k = (0.5, −0.5, 0): 710 mₑ at 11° from c, 900 at 14° from the normal to the bc plane and 3500 at 3° from the normal to the ac plane, with a harmonic mean of 1100. Their density-of-states mass, that of one band with both spins which would hold as many carriers as all their valleys do, is 14.1 mₑ. At the edge's own wavevector, the next band of its spin lies 1.09 eV lower. Among the states within 0.1 eV of the edge, that vertical distance falls to about 1.08 eV. The other spin's edge lies about 0.55 eV lower.", "The gap of these bands, 1.85 eV, is well under HSE06's, 4.07, but HSE06 can overstate the gaps of such compounds, so either may be the nearer.", "The remaining notes are on the crystal's structure and ground state.", "The magnetic order is undecided, since the lowest states are too close to rank with confidence. The spins lie 7.4 Å or more apart and hardly couple, so they would be paramagnetic at all but the lowest temperatures."], "on_the_method": {"known_error": "We have no test on magnets or on crystals of molecules or on bands as narrow as its electrons' and holes', whose masses depend strongly on the functional, and whose real carriers often hop as small polarons."}}, "run_times": {"this_property": ["r²SCAN+rVV10 single point with band energies, 5 runs (69 atoms, 96 k-points, spin-polarised): from 1.8 min (bands at 1 k-point) to 4.4 min (bands at 320 k-points) on 16 vCPUs (Intel Xeon), summing to 14 min.", "BoltzTraP2, band interpolation and Boltzmann transport (69 atoms, 2 bands, 51 irreducible k-points): 2 s on 4 vCPUs (AMD EPYC).", "Together these used 3.7 vCPU-hours."]}}